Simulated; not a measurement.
{"series": "TiHCpCl2* (Cp is cyclopentadienyl, C5H5), on the clean faces of conductors", "what_changes": "the face", "about": "These values are gathered from the members' own records, and the series may have further members that aren't given here. A pair of members is compared in the methods that have both. The methods disagree on it if two put it in opposite orders, each by more than any stated margin, and it's otherwise too close to tell if one is within that margin. Signs are counted likewise. A percentage is null where the mean size is within the margin. Agreement between methods doesn't show that they're right.", "quantities": [{"quantity": "the energy of Ti(solid) + 5 CH4(g) + 2 HCl(g) → TiHCpCl2* + 8 H2(g), in eV", "methods_and_checks": ["Plane-wave PAW DFT. rev-vdW-DF2 made the structures and vibrations, from starts that learned potentials proposed, and r²SCAN+rVV10, optB88-vdW and RPBE are single points on those structures. optB88-vdW is close kin to rev-vdW-DF2, so their agreement shows little, and RPBE has no dispersion, so it binds large fragments too weakly. A star marks what is adsorbed. Each fragment is alone in its cell on a clean face, where a film that grows is crowded and rough. Energies are electronic, with no zero-point energy unless they say so. Against 9 binding energies of H, O and small molecules on Ru, Rh and Ir, derived from measurements, the mean absolute error was 0.33 eV (29% of the mean size) in rev-vdW-DF2, 0.49 (43%) in r²SCAN+rVV10, 0.33 (29%) in optB88-vdW and 0.29 (25%) in RPBE. In rev-vdW-DF2, all of them were too strong. RPBE's error is mostly that of NH₃ and two alkanes, which it binds too weakly or not at all. In rev-vdW-DF2, 7 differences between them of over 0.2 eV (0.61 on average) were 25% off, and 100% had the right sign. So rev-vdW-DF2 missed our pass mark (0.2 eV and 25%, with differences under 50% off and 85% right in sign). Trends between faces are barely tested. No measured case had a halogen, a precursor or a large ligand, or was on Mo or a compound. In all 26 whole reactions that were checked against tabulated enthalpies (of metal halides, carbonyls and RuO₄), all four methods put the way from the gaseous precursor to the film too far uphill, by a mean 1.6 to 1.9 eV a molecule (47% to 57% of the mean size). Their spread doesn't show this error, and how it's shared among the steps is unknown."], "members": [{"member": "Al₃Ti(110)", "note": "It has a moment in r²SCAN+rVV10 that differs from rev-vdW-DF2's by over 2 μB, so that energy may include the slab's own magnetism.", "rev-vdW-DF2": 0.5, "r²SCAN+rVV10": 0.77, "optB88-vdW": 0.32, "RPBE": 2.62}, {"member": "γ-TiAl(110)", "note": "It has a moment, but r²SCAN+rVV10 would make the whole slab a magnet. So that method ran without spin, and its energy includes rev-vdW-DF2's change with spin, of -0.06 eV. It has a moment in RPBE that differs from rev-vdW-DF2's by over 2 μB, so that energy may include the slab's own magnetism.", "rev-vdW-DF2": 0.38, "r²SCAN+rVV10": 0.73, "optB88-vdW": 0.18, "RPBE": 2.4}], "agreement": {"margin": 0.05, "all methods but RPBE": {"on_each_member's_sign": {"agree": 2, "disagree": 0}, "on_each_pair's_order": {"agree": 0, "disagree": 0, "too_close_to_tell": 1}}, "all methods": {"on_each_member's_sign": {"agree": 2, "disagree": 0}, "on_each_pair's_order": {"agree": 0, "disagree": 0, "too_close_to_tell": 1}}, "r²SCAN+rVV10 against rev-vdW-DF2": {"on_each_member's_sign": {"agree": 2, "disagree": 0}, "on_each_pair's_order": {"agree": 0, "disagree": 0, "too_close_to_tell": 1}, "mean_difference": 0.31, "mean_absolute_difference_as_percent_of_the_mean_size": 70.5, "mean_absolute_difference_in_changes_between_members_as_percent_of_their_mean_size": 66.7}, "optB88-vdW against rev-vdW-DF2": {"on_each_member's_sign": {"agree": 2, "disagree": 0}, "on_each_pair's_order": {"agree": 1, "disagree": 0}, "mean_difference": -0.19, "mean_absolute_difference_as_percent_of_the_mean_size": 43.2, "mean_absolute_difference_in_changes_between_members_as_percent_of_their_mean_size": 16.7}, "RPBE against rev-vdW-DF2": {"on_each_member's_sign": {"agree": 2, "disagree": 0}, "on_each_pair's_order": {"agree": 1, "disagree": 0}, "mean_difference": 2.07, "mean_absolute_difference_as_percent_of_the_mean_size": 470.5, "mean_absolute_difference_in_changes_between_members_as_percent_of_their_mean_size": 83.3}}}]}